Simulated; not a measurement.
{"formula": "K3Rh2IrSe6", "space_group": "C2/m", "property": "band gap", "method": {"name": "HSE06, without phonons or spin–orbit coupling, but for the values that name the coupling", "program": "dft", "known_error": "In our tests on 13 compounds of Ru, Rh or Os without moments, to which it gave under 2.3 eV, HSE06's gap was always wider than the measured one, by 0.35 eV on average."}, "notes": ["HSE06's band edges were sought on its k-mesh, at points where the ground state's bands lie at or near their edges, and where its own levels pointed to a narrower gap. So a place that symmetry doesn't fix is usually taken from those bands, and is only rough.", "The change that spin–orbit coupling makes to the gap is from HSE06 made self-consistent with it.", "Coordinates of k are in the reciprocal axes of the conventional cell."], "structure": {"cell": {"a": 6.687, "b": 11.58, "c": 7.432, "beta": 107.45}, "sites": [["K", "2a", 0, 0, 0], ["K", "4g", 0, 0.3331, 0], ["Rh", "4h", 0, 0.1667, 0.5], ["Ir", "2d", 0, 0.5, 0.5], ["Se", "4i", 0.2237, 0, 0.6703], ["Se", "8j", 0.2233, 0.3335, 0.6703]], "relaxed_in": "r²SCAN", "starting_structure": "a calculated one from the Alexandria database"}, "values": {"band_gap_eV": 1.75, "gap_type": "indirect", "valence_top_at": "zone-boundary point k = (0, 1, 0)", "conduction_bottom_at": "near k = (0.52, 0, −0.47)", "least_direct_gap_eV": 1.96, "least_direct_gap_at": "near k = (0.46, 0, −0.43)", "band_gap_with_spin_orbit_eV": 1.71, "least_direct_gap_with_spin_orbit_eV": 1.87}, "ground_state": {"method": "r²SCAN", "program": "dft", "energy_above_hull_meV_per_atom": 3, "band_gap_eV": 1.06, "band_gap_with_spin_orbit_eV": 1.01, "magnetic_order": "none"}, "run_times": {"this_property": ["HSE06 single point with band energies, 2 runs (12 atoms): 21 s (18 k-points, bands at 4 k-points) and 67 s (63 k-points, bands at 11 k-points) on 16 vCPUs (Intel Xeon).", "HSE06+SOC single point with band energies (12 atoms, 18 k-points, bands at 4 k-points): 1.9 min on 32 vCPUs (Intel Xeon).", "Together these used 85 vCPU-minutes."]}}